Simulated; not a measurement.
{"formula": "RbF", "space_group": "Fm-3m", "property": "relaxed structure and ground state", "method": {"name": "vdW-DF3-opt2", "program": "VASP 6.6.1", "in_general": "The crystal is relaxed with density functional theory in VASP, a plane-wave PAW code, using vdW-DF3-opt2, a nonlocal van der Waals functional, with spin. DFT starts from a learned potential's guess (PET-MAD or PET-OMat) where that lies near the starting structure, and from the starting structure too where the guess goes far. A few collinear magnetic orders are tried wherever a moment survives, and the relaxation keeps the starting symmetry unless such an order lowers it. All this is at 0 K, for perfectly ordered crystals, without zero-point energy, spin–orbit coupling or a Hubbard U. VASP gives the energies, forces and stresses, and our own optimiser moves the atoms and the cell, with the stress corrected for the finite cutoff."}, "structure": {"cell": {"a": 5.613}, "sites": [["Rb", "4a", 0, 0, 0], ["F", "4b", 0.5, 0.5, 0.5]], "relaxed_in": "vdW-DF3-opt2", "starting_structure": "a measured one from the Crystallography Open Database", "before_relaxation": {"space_group": "Fm-3m", "cell": {"a": 5.64}, "sites": [["Rb", "4a", 0, 0, 0], ["F", "4b", 0.5, 0.5, 0.5]]}}, "values": {"volume_Å3_per_atom": 22.11, "density_g_per_cm3": 3.92, "formation_energy_eV_per_atom": -2.814, "band_gap_eV": 5.56, "least_direct_gap_eV": 5.68, "magnetic_order": "none"}, "measured": ["Measured at an unlisted temperature: a = 5.640 Å (Wyckoff, Crystal Structures, volume 1, 1963; COD 9008708). The relaxed volume is 1.4% smaller."], "notes_on_the_results": {"notes": ["Relaxed RbF: space group Fm-3m, 2 atoms in the primitive cell, 22.11 Å³ per atom, 3.92 g/cm³", "Neighbours: Rb has 6 F at 2.81 Å [RbF₆ octahedron]. F has 6 Rb at 2.81 Å. The shortest Rb–Rb distance is 3.97 Å.", "Formation energy: −2.814 eV per atom, from bcc Rb (space group Im-3m) and F₂ molecules.", "Magnetism: no moments survive from a start with parallel spins.", "Band gap (vdW-DF3-opt2): 5.56 eV, indirect, from X to Γ. The least direct gap is 5.68 eV, at Γ."]}, "run_times": {"this_calculation": ["VASP, vdW-DF3-opt2 single point, 2 runs (2 atoms): 9 s (432 k-points) and 14 s (5×5×5 k-mesh, spin-polarised, light settings) on 16 vCPUs (AMD EPYC).", "The learned potential PET-OMat, finite-difference Hessian to precondition DFT's relaxation (2 atoms): 9 s on 4 vCPUs (AMD EPYC).", "VASP, vdW-DF3-opt2 relaxation (2 atoms, 5×5×5 k-mesh, 2 steps): 20 s on 16 vCPUs (AMD EPYC).", "VASP, vdW-DF3-opt2 single point with band energies (2 atoms, 6×6×6 k-mesh, bands at 80 k-points): 38 s on 16 vCPUs (AMD EPYC).", "Together these used 22 vCPU-minutes."]}}